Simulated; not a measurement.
{"formula": "Rb2SrSnO4", "space_group": "I-4", "property": "electric field gradients and quadrupole couplings", "method": {"name": "r²SCAN", "program": "dft", "known_error": "In our tests on 74 crystals, 83 quadrupole couplings of various elements lay typically 10% from the measured ones, and within 25% four times in five, though small ones can be far off."}, "notes": ["The gradients are for atoms at rest. Vzz is the tensor's principal value of largest size. A coupling is the size of eQVzz/h, for the isotope's tabulated quadrupole moment Q (Stone, IAEA, INDC(NDS)-0833, 2021). A site's number counts its element's sites in the structure's order.", "Spin–orbit coupling is left out, which can move the gradients at and beside Sn. In our tests it moved some heavy elements' by next to nothing, and Bi's in Bi₂Se₃ by over half.", "The remaining notes are on the crystal's structure and ground state.", "The gap in r²SCAN is typically 20 to 30% too narrow, by our tests."], "values": {"sites": {"Rb1": {"Vzz_1e21_V_per_m2": 6.06, "asymmetry": 0.0, "Vzz_axis": "along c", "isotope": "87Rb", "quadrupole_coupling_size_MHz": 19.6, "highest_NQR_line_MHz": 9.79}, "Rb2": {"Vzz_1e21_V_per_m2": 4.08, "asymmetry": 0.0, "Vzz_axis": "along c", "isotope": "87Rb", "quadrupole_coupling_size_MHz": 13.2, "highest_NQR_line_MHz": 6.58}, "Sr": {"Vzz_1e21_V_per_m2": 7.03, "asymmetry": 0.0, "isotope": "87Sr", "quadrupole_coupling_size_MHz": 51.8, "highest_NQR_line_MHz": 8.64}, "Sn": {"Vzz_1e21_V_per_m2": 7.19, "asymmetry": 0.0}, "O": {"Vzz_1e21_V_per_m2": 8.25, "asymmetry": 0.37, "isotope": "17O", "quadrupole_coupling_size_MHz": 5.11, "highest_NQR_line_MHz": 1.49}}}, "structure": {"cell": {"a": 6.339, "c": 8.61}, "sites": [["Rb", "2a", 0, 0, 0], ["Rb", "2c", 0, 0.5, 0.25], ["Sr", "2b", 0, 0, 0.5], ["Sn", "2d", 0, 0.5, 0.75], ["O", "8g", 0.1595, 0.2869, 0.6325]], "relaxed_in": "r²SCAN", "starting_structure": "a calculated one from the Alexandria database"}, "ground_state": {"method": "r²SCAN", "program": "dft", "energy_above_hull_meV_per_atom": 68, "magnetic_order": "none"}, "run_times": {"this_property": ["r²SCAN single point with electric field gradients (8 atoms, 6×6×6 k-mesh): 16 s on 4 vCPUs (Intel Xeon)."]}}